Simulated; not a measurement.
{"material": "amorphous Zr₀.₆Si₀.₄O₁.₇₁N₀.₁₉ on GaN", "family": "amorphous insulators on GaN and silicon carbide", "design": {"channel": "GaN", "host": "Zr", "guest": "Si", "share": 0.4, "nitrogen": 0.1}, "what": "one periodic stack of amorphous Zr₀.₆Si₀.₄O₁.₇₁N₀.₁₉ and GaN(0001), with two interfaces", "formula": "Ga120Zr24H18N128O77Si16", "method": "Quenched from the melt with the learned potential PET-MAD, and partly relaxed in r²SCAN with the channel's inner planes held. The barriers use this stack's line-up, HSE06 edges for the channel, and dielectric-dependent PBE0 edges for the vibrating glass. The channel is two mirrored halves, whose backs are capped with hydrogen and face each other across a gap.", "check_against_measurements": {"summary": "Barriers for holes were compared with 18 photoemission values from three groups, mostly of simple oxides on GaN. A change of insulator within one group's values was 0.63 eV off, against 1.03 eV for predicting no change, but among the metal oxides alone it was hardly better than predicting no change. Barriers for electrons failed the same check (1.6 eV off, no better than no change), and oxynitrides, the interface's own dipole and the other properties are unchecked.", "properties": {"barrier for holes": {"bar": "missed, with an error in a change of 0.63 eV, where 0.5 was allowed and predicting no change gives 1.03", "least_change_taken_as_resolved": "0.65 eV"}}, "failed": {"barrier for electrons": "an error in a change of 1.63 eV, against a bar of 0.50 and 1.60 for predicting no change"}}, "known_limit": "Against 12 measured cases on GaN and SiC, ten of this method's conduction edges were within about 0.8 eV, as often high as low. MgO's was about 3 eV too low, and that of an oxide of Al and Ti 1.5 eV too high. So a change in the barrier for electrons between insulators was no better than predicting none.", "caveats": ["By our own rule, a cell is partly crystallised if its cations' strongest Bragg peak is over half a perfect crystal's. Glassy ones have 0.15 to 0.4 of it, and some lie between.", "The hybrid's gaps of these glasses can miss those of real films by about 2 eV either way. Silica's is 9.9 eV against a measured 8.9 (Afanas'ev and Stesmans, 2000), and MgO's barriers on GaN are 2.3 eV for holes and 0.1 for electrons, against a measured 1.2 and 2.8 (Supardan and colleagues, 2019)."], "against_photoemission": "This very pair wasn't compared. In the check's ZrO₂ on GaN, the insulator's conduction edge over the channel's valence edge is 0.32 eV below one group's measured value, and the barrier for holes is 0.75 eV above one group's measured value. Nitrogen moves the valence edge, and this design may miss by another amount.", "quench_ps": 13.8, "partly_crystallised": false, "strongest_bragg_peak_of_the_cations": 0.226, "barriers_ev": {"electrons": 2.264, "holes": 0.621}, "r2scan_gap_at_one_k_point_ev": 1.772, "largest_force_left_ev_angstrom": 0.139, "structure_from_learned_potential": {"lattice_angstrom": [[9.567, 5.524, 0.0], [-9.567, 5.524, 0.0], [0.0, 0.0, 46.033]], "sites_fractional": [["Ga", 0.9979, 0.4956, 0.6092], ["Ga", 0.1662, 0.8315, 0.6024], ["Ga", 0.0025, 0.0036, 0.6106], ["Ga", 0.1631, 0.3338, 0.6102], ["Ga", 0.3383, 0.6666, 0.609], ["Ga", 0.3337, 0.1673, 0.609], ["Ga", 0.4999, 0.499, 0.609], ["Ga", 0.6723, 0.8343, 0.6115], ["Ga", 0.5029, 0.9966, 0.6094], ["Ga", 0.6635, 0.3335, 0.6088], ["Ga", 0.8305, 0.661, 0.6094], ["Ga", 0.8318, 0.1665, 0.6086], ["N", 0.1668, 0.6639, 0.5959], ["N", 0.3351, 0.9981, 0.5955], ["N", 0.1667, 0.1682, 0.596], ["N", 0.3318, 0.497, 0.5958], ["N", 0.5051, 0.8312, 0.5952], ["N", 0.4982, 0.3318, 0.5949], ["N", 0.6684, 0.6672, 0.596], ["N", 0.8363, 0.0014, 0.5959], ["N", 0.6654, 0.168, 0.5955], ["N", 0.8332, 0.499, 0.5947], ["N", 0.998, 0.8319, 0.5962], ["N", 0.9982, 0.332, 0.5943], ["Ga", 0.1666, 0.6641, 0.5524], ["Ga", 0.3354, 0.0012, 0.5524], ["Ga", 0.1662, 0.1673, 0.5535], ["Ga", 0.3329, 0.4988, 0.5533], ["Ga", 0.5015, 0.833, 0.5532], ["Ga", 0.5, 0.3332, 0.5529], ["Ga", 0.6667, 0.6671, 0.5535], ["Ga", 0.8332, 0.9999, 0.5535], ["Ga", 0.6669, 0.1673, 0.5531], ["Ga", 0.8333, 0.4997, 0.5528], ["Ga", 0.9978, 0.8333, 0.5526], ["Ga", 0.9997, 0.3327, 0.5527], ["N", 0.0, 0.5, 0.5392], ["N", 0.1667, 0.8333, 0.5392], ["N", 0.0, 0.0, 0.5392], ["N", 0.1667, 0.3333, 0.5392], ["N", 0.3333, 0.6667, 0.5392], ["N", 0.3333, 0.1667, 0.5392], ["N", 0.5, 0.5, 0.5392], ["N", 0.6667, 0.8333, 0.5392], ["N", 0.5, 0.0, 0.5392], ["N", 0.6667, 0.3333, 0.5392], ["N", 0.8333, 0.6667, 0.5392], ["N", 0.8333, 0.1667, 0.5392], ["Ga", 0.0, 0.5, 0.4967], ["Ga", 0.1667, 0.8333, 0.4967], ["Ga", 0.0, 0.0, 0.4967], ["Ga", 0.1667, 0.3333, 0.4967], ["Ga", 0.3333, 0.6667, 0.4967], ["Ga", 0.3333, 0.1667, 0.4967], ["Ga", 0.5, 0.5, 0.4967], ["Ga", 0.6667, 0.8333, 0.4967], ["Ga", 0.5, 0.0, 0.4967], ["Ga", 0.6667, 0.3333, 0.4967], ["Ga", 0.8333, 0.6667, 0.4967], ["Ga", 0.8333, 0.1667, 0.4967], ["N", 0.1667, 0.6667, 0.4828], ["N", 0.3333, 1.0, 0.4828], ["N", 0.1667, 0.1667, 0.4828], ["N", 0.3333, 0.5, 0.4828], ["N", 0.5, 0.8333, 0.4828], ["N", 0.5, 0.3333, 0.4828], ["N", 0.6667, 0.6667, 0.4828], ["N", 0.8333, 1.0, 0.4828], ["N", 0.6667, 0.1667, 0.4828], ["N", 0.8333, 0.5, 0.4828], ["N", 0.0, 0.8333, 0.4828], ["N", 1.0, 0.3333, 0.4828], ["Ga", 0.1667, 0.6667, 0.4403], ["Ga", 0.3333, 1.0, 0.4403], ["Ga", 0.1667, 0.1667, 0.4403], ["Ga", 0.3333, 0.5, 0.4403], ["Ga", 0.5, 0.8333, 0.4403], ["Ga", 0.5, 0.3333, 0.4403], ["Ga", 0.6667, 0.6667, 0.4403], ["Ga", 0.8333, 1.0, 0.4403], ["Ga", 0.6667, 0.1667, 0.4403], ["Ga", 0.8333, 0.5, 0.4403], ["Ga", 0.0, 0.8333, 0.4403], ["Ga", 1.0, 0.3333, 0.4403], ["N", 0.0, 0.5, 0.4263], ["N", 0.1667, 0.8333, 0.4263], ["N", 0.0, 0.0, 0.4263], ["N", 0.1667, 0.3333, 0.4263], ["N", 0.3333, 0.6667, 0.4263], ["N", 0.3333, 0.1667, 0.4263], ["N", 0.5, 0.5, 0.4263], ["N", 0.6667, 0.8333, 0.4263], ["N", 0.5, 0.0, 0.4263], ["N", 0.6667, 0.3333, 0.4263], ["N", 0.8333, 0.6667, 0.4263], ["N", 0.8333, 0.1667, 0.4263], ["Ga", 0.0, 0.5, 0.3838], ["Ga", 0.1667, 0.8333, 0.3838], ["Ga", 0.0, 0.0, 0.3838], ["Ga", 0.1667, 0.3333, 0.3838], ["Ga", 0.3333, 0.6667, 0.3838], ["Ga", 0.3333, 0.1667, 0.3838], ["Ga", 0.5, 0.5, 0.3838], ["Ga", 0.6667, 0.8333, 0.3838], ["Ga", 0.5, 0.0, 0.3838], ["Ga", 0.6667, 0.3333, 0.3838], ["Ga", 0.8333, 0.6667, 0.3838], ["Ga", 0.8333, 0.1667, 0.3838], ["N", 0.1667, 0.6667, 0.3699], ["N", 0.3333, 1.0, 0.3699], ["N", 0.1667, 0.1667, 0.3699], ["N", 0.3333, 0.5, 0.3699], ["N", 0.5, 0.8333, 0.3699], ["N", 0.5, 0.3333, 0.3699], ["N", 0.6667, 0.6667, 0.3699], ["N", 0.8333, 1.0, 0.3699], ["N", 0.6667, 0.1667, 0.3699], ["N", 0.8333, 0.5, 0.3699], ["N", 0.0, 0.8333, 0.3699], ["N", 1.0, 0.3333, 0.3699], ["H", 0.3333, 1.0, 0.3478], ["H", 0.1667, 0.1667, 0.3478], ["H", 0.3333, 0.5, 0.3478], ["H", 0.5, 0.8333, 0.3478], ["H", 0.6667, 0.6667, 0.3478], ["H", 0.6667, 0.1667, 0.3478], ["H", 0.8333, 0.5, 0.3478], ["H", 0.0, 0.8333, 0.3478], ["H", 1.0, 0.3333, 0.3478], ["Ga", 0.0017, 0.502, 0.001], ["Ga", 0.1693, 0.8374, 0.0039], ["Ga", 0.9997, 0.9999, 0.0057], ["Ga", 0.1664, 0.3395, 0.9984], ["Ga", 0.3352, 0.6655, 0.0004], ["Ga", 0.3425, 0.1724, 0.9994], ["Ga", 0.4954, 0.497, 0.999], ["Ga", 0.6615, 0.8316, 0.9974], ["Ga", 0.4969, 0.9972, 0.9995], ["Ga", 0.6669, 0.3355, 0.9997], ["Ga", 0.83, 0.6674, 0.0], ["Ga", 0.8254, 0.1642, 0.999], ["N", 0.1687, 0.6674, 0.0145], ["N", 0.3361, 0.0053, 0.0149], ["N", 0.1692, 0.1701, 0.011], ["N", 0.3304, 0.4986, 0.0146], ["N", 0.4999, 0.834, 0.0146], ["N", 0.5017, 0.3351, 0.0153], ["N", 0.6631, 0.6672, 0.0128], ["N", 0.8311, 0.9984, 0.0127], ["N", 0.6614, 0.1656, 0.0137], ["N", 0.8353, 0.5021, 0.0138], ["N", 0.9982, 0.834, 0.0158], ["N", 0.9951, 0.3304, 0.013], ["Ga", 0.1677, 0.6661, 0.0568], ["Ga", 0.3354, 0.0019, 0.0568], ["Ga", 0.169, 0.169, 0.0562], ["Ga", 0.3337, 0.5, 0.0563], ["Ga", 0.5, 0.8334, 0.0563], ["Ga", 0.5007, 0.3341, 0.0566], ["Ga", 0.6654, 0.6667, 0.0555], ["Ga", 0.8308, 0.9993, 0.0563], ["Ga", 0.6652, 0.1665, 0.0559], ["Ga", 0.8331, 0.4998, 0.0563], ["Ga", 0.9991, 0.832, 0.0578], ["Ga", 0.9991, 0.3328, 0.0559], ["N", 0.0, 0.5, 0.0703], ["N", 0.1667, 0.8333, 0.0703], ["N", 0.0, 0.0, 0.0703], ["N", 0.1667, 0.3333, 0.0703], ["N", 0.3333, 0.6667, 0.0703], ["N", 0.3333, 0.1667, 0.0703], ["N", 0.5, 0.5, 0.0703], ["N", 0.6667, 0.8333, 0.0703], ["N", 0.5, 0.0, 0.0703], ["N", 0.6667, 0.3333, 0.0703], ["N", 0.8333, 0.6667, 0.0703], ["N", 0.8333, 0.1667, 0.0703], ["Ga", 0.0, 0.5, 0.1128], ["Ga", 0.1667, 0.8333, 0.1128], ["Ga", 0.0, 0.0, 0.1128], ["Ga", 0.1667, 0.3333, 0.1128], ["Ga", 0.3333, 0.6667, 0.1128], ["Ga", 0.3333, 0.1667, 0.1128], ["Ga", 0.5, 0.5, 0.1128], ["Ga", 0.6667, 0.8333, 0.1128], ["Ga", 0.5, 0.0, 0.1128], ["Ga", 0.6667, 0.3333, 0.1128], ["Ga", 0.8333, 0.6667, 0.1128], ["Ga", 0.8333, 0.1667, 0.1128], ["N", 0.1667, 0.6667, 0.1267], ["N", 0.3333, 1.0, 0.1267], ["N", 0.1667, 0.1667, 0.1267], ["N", 0.3333, 0.5, 0.1267], ["N", 0.5, 0.8333, 0.1267], ["N", 0.5, 0.3333, 0.1267], ["N", 0.6667, 0.6667, 0.1267], ["N", 0.8333, 1.0, 0.1267], ["N", 0.6667, 0.1667, 0.1267], ["N", 0.8333, 0.5, 0.1267], ["N", 0.0, 0.8333, 0.1267], ["N", 1.0, 0.3333, 0.1267], ["Ga", 0.1667, 0.6667, 0.1693], ["Ga", 0.3333, 1.0, 0.1693], ["Ga", 0.1667, 0.1667, 0.1693], ["Ga", 0.3333, 0.5, 0.1693], ["Ga", 0.5, 0.8333, 0.1693], ["Ga", 0.5, 0.3333, 0.1693], ["Ga", 0.6667, 0.6667, 0.1693], ["Ga", 0.8333, 1.0, 0.1693], ["Ga", 0.6667, 0.1667, 0.1693], ["Ga", 0.8333, 0.5, 0.1693], ["Ga", 0.0, 0.8333, 0.1693], ["Ga", 1.0, 0.3333, 0.1693], ["N", 0.0, 0.5, 0.1832], ["N", 0.1667, 0.8333, 0.1832], ["N", 0.0, 0.0, 0.1832], ["N", 0.1667, 0.3333, 0.1832], ["N", 0.3333, 0.6667, 0.1832], ["N", 0.3333, 0.1667, 0.1832], ["N", 0.5, 0.5, 0.1832], ["N", 0.6667, 0.8333, 0.1832], ["N", 0.5, 0.0, 0.1832], ["N", 0.6667, 0.3333, 0.1832], ["N", 0.8333, 0.6667, 0.1832], ["N", 0.8333, 0.1667, 0.1832], ["Ga", 0.0, 0.5, 0.2257], ["Ga", 0.1667, 0.8333, 0.2257], ["Ga", 0.0, 0.0, 0.2257], ["Ga", 0.1667, 0.3333, 0.2257], ["Ga", 0.3333, 0.6667, 0.2257], ["Ga", 0.3333, 0.1667, 0.2257], ["Ga", 0.5, 0.5, 0.2257], ["Ga", 0.6667, 0.8333, 0.2257], ["Ga", 0.5, 0.0, 0.2257], ["Ga", 0.6667, 0.3333, 0.2257], ["Ga", 0.8333, 0.6667, 0.2257], ["Ga", 0.8333, 0.1667, 0.2257], ["N", 0.1667, 0.6667, 0.2396], ["N", 0.3333, 1.0, 0.2396], ["N", 0.1667, 0.1667, 0.2396], ["N", 0.3333, 0.5, 0.2396], ["N", 0.5, 0.8333, 0.2396], ["N", 0.5, 0.3333, 0.2396], ["N", 0.6667, 0.6667, 0.2396], ["N", 0.8333, 1.0, 0.2396], ["N", 0.6667, 0.1667, 0.2396], ["N", 0.8333, 0.5, 0.2396], ["N", 0.0, 0.8333, 0.2396], ["N", 1.0, 0.3333, 0.2396], ["H", 0.3333, 1.0, 0.2617], ["H", 0.1667, 0.1667, 0.2617], ["H", 0.3333, 0.5, 0.2617], ["H", 0.5, 0.8333, 0.2617], ["H", 0.6667, 0.6667, 0.2617], ["H", 0.6667, 0.1667, 0.2617], ["H", 0.8333, 0.5, 0.2617], ["H", 0.0, 0.8333, 0.2617], ["H", 1.0, 0.3333, 0.2617], ["Zr", 0.8096, 0.3093, 0.7261], ["N", 0.3047, 0.9712, 0.7009], ["O", 0.7738, 0.1375, 0.9612], ["O", 0.4651, 0.9508, 0.7522], ["Zr", 0.6645, 0.9989, 0.6768], ["O", 0.8624, 0.9717, 0.8225], ["O", 0.6694, 0.1253, 0.8505], ["O", 0.0346, 0.5312, 0.9596], ["O", 0.7742, 0.5526, 0.8622], ["O", 0.504, 0.5847, 0.8973], ["O", 0.1523, 0.4649, 0.8433], ["Si", 0.1651, 0.8077, 0.7061], ["N", 0.0226, 0.101, 0.8783], ["N", 0.2033, 0.5273, 0.9121], ["Zr", 0.3036, 0.9944, 0.933], ["O", 0.8664, 0.6629, 0.7744], ["Si", 0.2904, 0.5157, 0.7651], ["O", 0.1235, 0.3377, 0.6491], ["Zr", 0.2006, 0.0524, 0.6788], ["O", 0.4613, 0.0795, 0.9057], ["O", 0.8351, 0.6359, 0.6506], ["O", 0.6093, 0.6329, 0.8384], ["O", 0.6485, 0.8783, 0.8618], ["Si", 0.3267, 0.3488, 0.715], ["O", 0.9155, 0.4185, 0.863], ["Si", 0.5208, 0.3438, 0.9464], ["N", 0.0346, 0.0844, 0.7666], ["O", 0.677, 0.3091, 0.8127], ["O", 0.2614, 0.7677, 0.8001], ["O", 0.6605, 0.3565, 0.9605], ["Zr", 0.9886, 0.871, 0.7605], ["O", 0.6463, 0.1351, 0.7044], ["Si", 0.9175, 0.5625, 0.8719], ["O", 0.7224, 0.8574, 0.6505], ["Zr", 0.5704, 0.486, 0.871], ["Zr", 0.2001, 0.8663, 0.8338], ["O", 0.4587, 0.8181, 0.9119], ["O", 0.6301, 0.2885, 0.7461], ["O", 0.0089, 0.9524, 0.716], ["Zr", 0.6995, 0.4603, 0.7722], ["O", 0.6768, 0.3728, 0.6487], ["O", 0.345, 0.6699, 0.6481], ["O", 0.8364, 0.0018, 0.697], ["Si", 0.483, 0.8191, 0.9474], ["O", 0.4221, 0.0671, 0.8126], ["O", 0.535, 0.9876, 0.6474], ["Zr", 0.4605, 0.9128, 0.7929], ["O", 0.7788, 0.862, 0.759], ["O", 0.2218, 0.0114, 0.8596], ["O", 0.9689, 0.3072, 0.6975], ["Zr", 0.5923, 0.4742, 0.6822], ["O", 0.452, 0.9429, 0.9601], ["Si", 0.3084, 0.5031, 0.8342], ["O", 0.8631, 0.6933, 0.9615], ["O", 0.4782, 0.3256, 0.7934], ["Zr", 0.0137, 0.6939, 0.9404], ["O", 0.3159, 0.4837, 0.7992], ["Zr", 0.3577, 0.6608, 0.6886], ["Zr", 0.8448, 0.0453, 0.7852], ["Si", 0.5694, 0.753, 0.8381], ["O", 0.3965, 0.6628, 0.8466], ["O", 0.6052, 0.5393, 0.7492], ["O", 0.1566, 0.5346, 0.7622], ["O", 0.943, 0.3175, 0.9235], ["Zr", 0.3584, 0.467, 0.925], ["O", 0.4243, 0.6552, 0.7521], ["Zr", 0.8488, 0.0652, 0.8577], ["O", 0.09, 0.8586, 0.7968], ["O", 0.8639, 0.1783, 0.7475], ["O", 0.5441, 0.8129, 0.7015], ["O", 0.2315, 0.2626, 0.9096], ["Si", 0.5019, 0.2368, 0.8189], ["O", 0.4039, 0.5039, 0.6996], ["Si", 0.0842, 0.4392, 0.938], ["O", 0.3282, 0.1495, 0.6478], ["Zr", 0.2553, 0.2185, 0.7788], ["O", 0.3728, 0.8752, 0.8586], ["O", 0.3899, 0.179, 0.9591], ["O", 0.095, 0.7784, 0.7392], ["O", 0.187, 0.2203, 0.6993], ["O", 0.3067, 0.1061, 0.7546], ["O", 0.1284, 0.0005, 0.9225], ["Si", 0.7338, 0.1995, 0.8196], ["O", 0.8412, 0.1773, 0.6496], ["Si", 0.9931, 0.4119, 0.8336], ["O", 0.9268, 0.5814, 0.9063], ["O", 0.8813, 0.4594, 0.7564], ["Si", 0.0813, 0.1123, 0.9131], ["N", 0.9658, 0.4647, 0.6499], ["O", 0.9865, 0.5212, 0.8114], ["O", 0.7048, 0.6769, 0.6992], ["Zr", 0.8725, 0.8455, 0.6785], ["O", 0.5137, 0.5013, 0.6483], ["N", 0.9045, 0.2425, 0.822], ["Zr", 0.4558, 0.0992, 0.7302], ["O", 0.0602, 0.8133, 0.6811], ["O", 0.3518, 0.4111, 0.8538], ["Si", 0.8355, 0.4893, 0.6612], ["Si", 0.8511, 0.152, 0.9311], ["O", 0.078, 0.6899, 0.8601], ["O", 0.2021, 0.7961, 0.9136], ["Zr", 0.0597, 0.6379, 0.7763], ["Zr", 0.6152, 0.7138, 0.7362], ["O", 0.4765, 0.2757, 0.851], ["O", 0.7931, 0.4644, 0.6955], ["N", 0.2677, 0.3662, 0.7477], ["N", 0.4651, 0.4509, 0.9603], ["O", 0.3647, 0.6678, 0.9604], ["Zr", 0.9964, 0.1372, 0.7235], ["O", 0.16, 0.3773, 0.9594], ["O", 0.9651, 0.0991, 0.9366], ["O", 0.5681, 0.818, 0.8063], ["O", 0.6755, 0.0868, 0.7934], ["O", 0.022, 0.9883, 0.6503], ["Zr", 0.229, 0.191, 0.86], ["Zr", 0.548, 0.9951, 0.8835], ["O", 0.633, 0.8448, 0.9584], ["O", 0.1673, 0.8565, 0.9651], ["O", 0.4443, 0.3027, 0.7067], ["O", 0.519, 0.3644, 0.9116], ["Zr", 0.2594, 0.6942, 0.8866], ["Si", 0.9808, 0.3236, 0.662], ["O", 0.2017, 0.6839, 0.7016], ["O", 0.1879, 0.1866, 0.8193], ["O", 0.7543, 0.0756, 0.9027]]}, "structure_after_r2scan": {"lattice_angstrom": [[9.567, 5.524, 0.0], [-9.567, 5.524, 0.0], [0.0, 0.0, 46.033]], "sites_fractional": [["Ga", 0.9973, 0.4945, 0.6096], ["Ga", 0.1663, 0.8315, 0.6033], ["Ga", 0.0021, 0.0027, 0.6106], ["Ga", 0.1629, 0.3331, 0.6104], ["Ga", 0.3384, 0.6661, 0.6093], ["Ga", 0.334, 0.167, 0.6092], ["Ga", 0.4999, 0.4981, 0.6096], ["Ga", 0.6717, 0.8333, 0.6118], ["Ga", 0.5029, 0.9958, 0.6099], ["Ga", 0.6635, 0.3329, 0.6092], ["Ga", 0.8306, 0.6604, 0.6096], ["Ga", 0.8316, 0.1655, 0.6089], ["N", 0.1667, 0.6636, 0.5962], ["N", 0.3353, 0.9976, 0.5957], ["N", 0.1666, 0.1677, 0.5961], ["N", 0.3319, 0.4963, 0.5959], ["N", 0.505, 0.8308, 0.5953], ["N", 0.4987, 0.3316, 0.595], ["N", 0.6683, 0.6663, 0.5961], ["N", 0.836, 0.0008, 0.5959], ["N", 0.6656, 0.1673, 0.5957], ["N", 0.8332, 0.4985, 0.5947], ["N", 0.9979, 0.8312, 0.5962], ["N", 0.998, 0.3314, 0.5944], ["Ga", 0.1666, 0.6644, 0.5528], ["Ga", 0.3356, 0.0014, 0.5527], ["Ga", 0.1663, 0.1674, 0.5537], ["Ga", 0.333, 0.4987, 0.5536], ["Ga", 0.5016, 0.8331, 0.5535], ["Ga", 0.5002, 0.3336, 0.5531], ["Ga", 0.6666, 0.6672, 0.5537], ["Ga", 0.8333, 1.0, 0.5537], ["Ga", 0.667, 0.1673, 0.5534], ["Ga", 0.8332, 0.4997, 0.553], ["Ga", 0.9978, 0.8331, 0.5528], ["Ga", 0.9997, 0.3327, 0.5529], ["N", 0.0, 0.5, 0.5392], ["N", 0.1667, 0.8333, 0.5392], ["N", 0.0, 0.0, 0.5392], ["N", 0.1667, 0.3333, 0.5392], ["N", 0.3333, 0.6667, 0.5392], ["N", 0.3333, 0.1667, 0.5392], ["N", 0.5, 0.5, 0.5392], ["N", 0.6667, 0.8333, 0.5392], ["N", 0.5, 0.0, 0.5392], ["N", 0.6667, 0.3333, 0.5392], ["N", 0.8333, 0.6667, 0.5392], ["N", 0.8333, 0.1667, 0.5392], ["Ga", 0.0, 0.5, 0.4967], ["Ga", 0.1667, 0.8333, 0.4967], ["Ga", 0.0, 0.0, 0.4967], ["Ga", 0.1667, 0.3333, 0.4967], ["Ga", 0.3333, 0.6667, 0.4967], ["Ga", 0.3333, 0.1667, 0.4967], ["Ga", 0.5, 0.5, 0.4967], ["Ga", 0.6667, 0.8333, 0.4967], ["Ga", 0.5, 0.0, 0.4967], ["Ga", 0.6667, 0.3333, 0.4967], ["Ga", 0.8333, 0.6667, 0.4967], ["Ga", 0.8333, 0.1667, 0.4967], ["N", 0.1667, 0.6667, 0.4828], ["N", 0.3333, 1.0, 0.4828], ["N", 0.1667, 0.1667, 0.4828], ["N", 0.3333, 0.5, 0.4828], ["N", 0.5, 0.8333, 0.4828], ["N", 0.5, 0.3333, 0.4828], ["N", 0.6667, 0.6667, 0.4828], ["N", 0.8333, 1.0, 0.4828], ["N", 0.6667, 0.1667, 0.4828], ["N", 0.8333, 0.5, 0.4828], ["N", 0.0, 0.8333, 0.4828], ["N", 1.0, 0.3333, 0.4828], ["Ga", 0.1667, 0.6667, 0.4403], ["Ga", 0.3333, 1.0, 0.4403], ["Ga", 0.1667, 0.1667, 0.4403], ["Ga", 0.3333, 0.5, 0.4403], ["Ga", 0.5, 0.8333, 0.4403], ["Ga", 0.5, 0.3333, 0.4403], ["Ga", 0.6667, 0.6667, 0.4403], ["Ga", 0.8333, 1.0, 0.4403], ["Ga", 0.6667, 0.1667, 0.4403], ["Ga", 0.8333, 0.5, 0.4403], ["Ga", 0.0, 0.8333, 0.4403], ["Ga", 1.0, 0.3333, 0.4403], ["N", 0.0, 0.5, 0.4263], ["N", 0.1667, 0.8333, 0.4263], ["N", 0.0, 0.0, 0.4263], ["N", 0.1667, 0.3333, 0.4263], ["N", 0.3333, 0.6667, 0.4263], ["N", 0.3333, 0.1667, 0.4263], ["N", 0.5, 0.5, 0.4263], ["N", 0.6667, 0.8333, 0.4263], ["N", 0.5, 0.0, 0.4263], ["N", 0.6667, 0.3333, 0.4263], ["N", 0.8333, 0.6667, 0.4263], ["N", 0.8333, 0.1667, 0.4263], ["Ga", 0.0, 0.5, 0.3838], ["Ga", 0.1667, 0.8333, 0.3838], ["Ga", 0.0, 0.0, 0.3838], ["Ga", 0.1667, 0.3333, 0.3838], ["Ga", 0.3333, 0.6667, 0.3838], ["Ga", 0.3333, 0.1667, 0.3838], ["Ga", 0.5, 0.5, 0.3838], ["Ga", 0.6667, 0.8333, 0.3838], ["Ga", 0.5, 0.0, 0.3838], ["Ga", 0.6667, 0.3333, 0.3838], ["Ga", 0.8333, 0.6667, 0.3838], ["Ga", 0.8333, 0.1667, 0.3838], ["N", 0.1667, 0.6667, 0.3699], ["N", 0.3333, 1.0, 0.3699], ["N", 0.1667, 0.1667, 0.3699], ["N", 0.3333, 0.5, 0.3699], ["N", 0.5, 0.8333, 0.3699], ["N", 0.5, 0.3333, 0.3699], ["N", 0.6667, 0.6667, 0.3699], ["N", 0.8333, 1.0, 0.3699], ["N", 0.6667, 0.1667, 0.3699], ["N", 0.8333, 0.5, 0.3699], ["N", 0.0, 0.8333, 0.3699], ["N", 1.0, 0.3333, 0.3699], ["H", 0.3333, 1.0, 0.3478], ["H", 0.1667, 0.1667, 0.3478], ["H", 0.3333, 0.5, 0.3478], ["H", 0.5, 0.8333, 0.3478], ["H", 0.6667, 0.6667, 0.3478], ["H", 0.6667, 0.1667, 0.3478], ["H", 0.8333, 0.5, 0.3478], ["H", 0.0, 0.8333, 0.3478], ["H", 1.0, 0.3333, 0.3478], ["Ga", 0.0022, 0.5029, 0.0005], ["Ga", 0.1695, 0.8372, 0.0038], ["Ga", 1.0, 0.0009, 0.005], ["Ga", 0.1669, 0.3409, 0.9984], ["Ga", 0.3359, 0.6664, 0.0005], ["Ga", 0.3433, 0.1733, 0.9995], ["Ga", 0.4956, 0.4976, 0.9987], ["Ga", 0.6623, 0.8328, 0.9975], ["Ga", 0.4977, 0.9978, 0.9995], ["Ga", 0.6673, 0.3365, 0.9995], ["Ga", 0.831, 0.6687, 0.9996], ["Ga", 0.8258, 0.1651, 0.999], ["N", 0.169, 0.6675, 0.0145], ["N", 0.3365, 0.0057, 0.0148], ["N", 0.1698, 0.1712, 0.0111], ["N", 0.3311, 0.4996, 0.0147], ["N", 0.5007, 0.8349, 0.0148], ["N", 0.5024, 0.336, 0.0153], ["N", 0.6641, 0.6681, 0.0127], ["N", 0.8317, 0.9995, 0.0128], ["N", 0.662, 0.1667, 0.0137], ["N", 0.8361, 0.503, 0.0135], ["N", 0.9992, 0.8355, 0.0154], ["N", 0.9957, 0.3317, 0.013], ["Ga", 0.1675, 0.666, 0.0567], ["Ga", 0.3354, 0.0019, 0.0566], ["Ga", 0.1691, 0.1691, 0.056], ["Ga", 0.3338, 0.5003, 0.0563], ["Ga", 0.5001, 0.8336, 0.0563], ["Ga", 0.5009, 0.3342, 0.0565], ["Ga", 0.6656, 0.6667, 0.0553], ["Ga", 0.831, 0.9993, 0.0562], ["Ga", 0.6652, 0.1667, 0.0559], ["Ga", 0.8333, 0.5, 0.056], ["Ga", 0.9991, 0.8323, 0.0574], ["Ga", 0.9993, 0.333, 0.0558], ["N", 0.0, 0.5, 0.0703], ["N", 0.1667, 0.8333, 0.0703], ["N", 0.0, 0.0, 0.0703], ["N", 0.1667, 0.3333, 0.0703], ["N", 0.3333, 0.6667, 0.0703], ["N", 0.3333, 0.1667, 0.0703], ["N", 0.5, 0.5, 0.0703], ["N", 0.6667, 0.8333, 0.0703], ["N", 0.5, 0.0, 0.0703], ["N", 0.6667, 0.3333, 0.0703], ["N", 0.8333, 0.6667, 0.0703], ["N", 0.8333, 0.1667, 0.0703], ["Ga", 0.0, 0.5, 0.1128], ["Ga", 0.1667, 0.8333, 0.1128], ["Ga", 0.0, 0.0, 0.1128], ["Ga", 0.1667, 0.3333, 0.1128], ["Ga", 0.3333, 0.6667, 0.1128], ["Ga", 0.3333, 0.1667, 0.1128], ["Ga", 0.5, 0.5, 0.1128], ["Ga", 0.6667, 0.8333, 0.1128], ["Ga", 0.5, 0.0, 0.1128], ["Ga", 0.6667, 0.3333, 0.1128], ["Ga", 0.8333, 0.6667, 0.1128], ["Ga", 0.8333, 0.1667, 0.1128], ["N", 0.1667, 0.6667, 0.1267], ["N", 0.3333, 1.0, 0.1267], ["N", 0.1667, 0.1667, 0.1267], ["N", 0.3333, 0.5, 0.1267], ["N", 0.5, 0.8333, 0.1267], ["N", 0.5, 0.3333, 0.1267], ["N", 0.6667, 0.6667, 0.1267], ["N", 0.8333, 1.0, 0.1267], ["N", 0.6667, 0.1667, 0.1267], ["N", 0.8333, 0.5, 0.1267], ["N", 0.0, 0.8333, 0.1267], ["N", 1.0, 0.3333, 0.1267], ["Ga", 0.1667, 0.6667, 0.1693], ["Ga", 0.3333, 1.0, 0.1693], ["Ga", 0.1667, 0.1667, 0.1693], ["Ga", 0.3333, 0.5, 0.1693], ["Ga", 0.5, 0.8333, 0.1693], ["Ga", 0.5, 0.3333, 0.1693], ["Ga", 0.6667, 0.6667, 0.1693], ["Ga", 0.8333, 1.0, 0.1693], ["Ga", 0.6667, 0.1667, 0.1693], ["Ga", 0.8333, 0.5, 0.1693], ["Ga", 0.0, 0.8333, 0.1693], ["Ga", 1.0, 0.3333, 0.1693], ["N", 0.0, 0.5, 0.1832], ["N", 0.1667, 0.8333, 0.1832], ["N", 0.0, 0.0, 0.1832], ["N", 0.1667, 0.3333, 0.1832], ["N", 0.3333, 0.6667, 0.1832], ["N", 0.3333, 0.1667, 0.1832], ["N", 0.5, 0.5, 0.1832], ["N", 0.6667, 0.8333, 0.1832], ["N", 0.5, 0.0, 0.1832], ["N", 0.6667, 0.3333, 0.1832], ["N", 0.8333, 0.6667, 0.1832], ["N", 0.8333, 0.1667, 0.1832], ["Ga", 0.0, 0.5, 0.2257], ["Ga", 0.1667, 0.8333, 0.2257], ["Ga", 0.0, 0.0, 0.2257], ["Ga", 0.1667, 0.3333, 0.2257], ["Ga", 0.3333, 0.6667, 0.2257], ["Ga", 0.3333, 0.1667, 0.2257], ["Ga", 0.5, 0.5, 0.2257], ["Ga", 0.6667, 0.8333, 0.2257], ["Ga", 0.5, 0.0, 0.2257], ["Ga", 0.6667, 0.3333, 0.2257], ["Ga", 0.8333, 0.6667, 0.2257], ["Ga", 0.8333, 0.1667, 0.2257], ["N", 0.1667, 0.6667, 0.2396], ["N", 0.3333, 1.0, 0.2396], ["N", 0.1667, 0.1667, 0.2396], ["N", 0.3333, 0.5, 0.2396], ["N", 0.5, 0.8333, 0.2396], ["N", 0.5, 0.3333, 0.2396], ["N", 0.6667, 0.6667, 0.2396], ["N", 0.8333, 1.0, 0.2396], ["N", 0.6667, 0.1667, 0.2396], ["N", 0.8333, 0.5, 0.2396], ["N", 0.0, 0.8333, 0.2396], ["N", 1.0, 0.3333, 0.2396], ["H", 0.3333, 1.0, 0.2617], ["H", 0.1667, 0.1667, 0.2617], ["H", 0.3333, 0.5, 0.2617], ["H", 0.5, 0.8333, 0.2617], ["H", 0.6667, 0.6667, 0.2617], ["H", 0.6667, 0.1667, 0.2617], ["H", 0.8333, 0.5, 0.2617], ["H", 0.0, 0.8333, 0.2617], ["H", 1.0, 0.3333, 0.2617], ["Zr", 0.8083, 0.3065, 0.7264], ["N", 0.3022, 0.9719, 0.7011], ["O", 0.7748, 0.1406, 0.9613], ["O", 0.4583, 0.9464, 0.7521], ["Zr", 0.6617, 0.9963, 0.6775], ["O", 0.8581, 0.9658, 0.8225], ["O", 0.6654, 0.1182, 0.8503], ["O", 0.0339, 0.5319, 0.9593], ["O", 0.7756, 0.555, 0.8631], ["O", 0.5035, 0.582, 0.8971], ["O", 0.146, 0.4559, 0.8434], ["Si", 0.1643, 0.8072, 0.7061], ["N", 0.0193, 0.0949, 0.8789], ["N", 0.2051, 0.5282, 0.9121], ["Zr", 0.3045, 0.9931, 0.933], ["O", 0.8644, 0.6614, 0.774], ["Si", 0.2888, 0.5129, 0.7655], ["O", 0.121, 0.3339, 0.6492], ["Zr", 0.1988, 0.052, 0.6787], ["O", 0.4632, 0.0787, 0.9062], ["O", 0.8357, 0.6349, 0.6506], ["O", 0.6038, 0.6265, 0.8382], ["O", 0.6445, 0.8719, 0.8621], ["Si", 0.3242, 0.3466, 0.7153], ["O", 0.9086, 0.4127, 0.8622], ["Si", 0.5186, 0.3418, 0.9463], ["N", 0.0328, 0.0822, 0.7666], ["O", 0.6734, 0.3026, 0.8128], ["O", 0.2581, 0.7628, 0.8007], ["O", 0.6587, 0.3554, 0.9603], ["Zr", 0.9888, 0.8686, 0.7606], ["O", 0.644, 0.1318, 0.7049], ["Si", 0.9178, 0.5594, 0.8715], ["O", 0.7204, 0.855, 0.6506], ["Zr", 0.5691, 0.4827, 0.871], ["Zr", 0.2007, 0.8665, 0.8337], ["O", 0.4584, 0.8163, 0.9122], ["O", 0.6286, 0.2854, 0.7463], ["O", 0.0071, 0.9505, 0.7159], ["Zr", 0.6978, 0.4582, 0.7722], ["O", 0.676, 0.3704, 0.649], ["O", 0.3482, 0.6672, 0.6483], ["O", 0.834, 0.9991, 0.697], ["Si", 0.4846, 0.8194, 0.9475], ["O", 0.4171, 0.0622, 0.8128], ["O", 0.5327, 0.9851, 0.6479], ["Zr", 0.4564, 0.9068, 0.7927], ["O", 0.7771, 0.8597, 0.7591], ["O", 0.2188, 0.0065, 0.8608], ["O", 0.9677, 0.3052, 0.6976], ["Zr", 0.5913, 0.4714, 0.683], ["O", 0.4552, 0.9445, 0.9601], ["Si", 0.3032, 0.497, 0.8348], ["O", 0.864, 0.6953, 0.9612], ["O", 0.4754, 0.3222, 0.7938], ["Zr", 0.0132, 0.6959, 0.9396], ["O", 0.3125, 0.4791, 0.7997], ["Zr", 0.3567, 0.6586, 0.6889], ["Zr", 0.8432, 0.0423, 0.7855], ["Si", 0.5639, 0.7469, 0.8384], ["O", 0.3913, 0.6567, 0.8473], ["O", 0.6038, 0.5361, 0.7486], ["O", 0.1562, 0.5335, 0.7622], ["O", 0.9457, 0.3159, 0.9232], ["Zr", 0.3574, 0.4645, 0.9247], ["O", 0.4235, 0.6524, 0.7527], ["Zr", 0.846, 0.0576, 0.8579], ["O", 0.0884, 0.8548, 0.797], ["O", 0.8621, 0.1765, 0.7477], ["O", 0.5427, 0.8107, 0.7019], ["O", 0.2281, 0.2578, 0.91], ["Si", 0.4991, 0.2322, 0.8189], ["O", 0.4021, 0.5016, 0.6999], ["Si", 0.0849, 0.4403, 0.9378], ["O", 0.3285, 0.15, 0.648], ["Zr", 0.252, 0.2163, 0.7793], ["O", 0.3726, 0.8726, 0.8587], ["O", 0.3879, 0.1781, 0.9591], ["O", 0.094, 0.7757, 0.739], ["O", 0.1847, 0.2187, 0.6996], ["O", 0.3042, 0.104, 0.7555], ["O", 0.1255, 0.9965, 0.9237], ["Si", 0.7293, 0.1921, 0.8194], ["O", 0.8395, 0.1748, 0.6498], ["Si", 0.9877, 0.4045, 0.8331], ["O", 0.933, 0.5751, 0.906], ["O", 0.8784, 0.4575, 0.7562], ["Si", 0.0786, 0.1078, 0.9138], ["N", 0.9641, 0.4621, 0.6503], ["O", 0.9816, 0.5134, 0.8108], ["O", 0.703, 0.6751, 0.6991], ["Zr", 0.871, 0.8436, 0.6787], ["O", 0.5133, 0.4975, 0.6488], ["N", 0.8999, 0.235, 0.8218], ["Zr", 0.4538, 0.0979, 0.7307], ["O", 0.0599, 0.8132, 0.681], ["O", 0.3475, 0.4065, 0.8547], ["Si", 0.8341, 0.4876, 0.6616], ["Si", 0.8512, 0.1511, 0.9312], ["O", 0.0771, 0.6855, 0.8595], ["O", 0.2004, 0.7982, 0.9125], ["Zr", 0.0581, 0.6352, 0.7765], ["Zr", 0.6144, 0.7122, 0.7366], ["O", 0.4746, 0.2722, 0.8511], ["O", 0.7905, 0.4627, 0.6957], ["N", 0.2656, 0.364, 0.748], ["N", 0.4642, 0.4502, 0.9601], ["O", 0.3663, 0.6689, 0.9608], ["Zr", 0.9938, 0.1342, 0.7236], ["O", 0.1606, 0.3794, 0.9596], ["O", 0.9632, 0.096, 0.9374], ["O", 0.5619, 0.8114, 0.8067], ["O", 0.6704, 0.0794, 0.7932], ["O", 0.0204, 0.9864, 0.6502], ["Zr", 0.2263, 0.1865, 0.8606], ["Zr", 0.5475, 0.9928, 0.8837], ["O", 0.6345, 0.8448, 0.9585], ["O", 0.1714, 0.8501, 0.9649], ["O", 0.4417, 0.3002, 0.7072], ["O", 0.5152, 0.3601, 0.9114], ["Zr", 0.2577, 0.6931, 0.8865], ["Si", 0.9788, 0.3209, 0.6622], ["O", 0.2009, 0.6837, 0.701], ["O", 0.1853, 0.1826, 0.82], ["O", 0.7536, 0.0733, 0.903]]}, "definitions": "The barrier for holes is the channel's valence edge less the insulator's, and that for electrons is the insulator's conduction edge less the channel's. By our own rule, the glass's valence edge passes over one filled level for every 20 anions, which in oxides usually puts it 0.2 to 0.7 eV under the highest, and with nitrogen can put it further. Its conduction edge passes over up to as many empty levels that are spread over fewer than ten atoms.", "run_times": ["r²SCAN and HSE06 on the channel's crystal (4 atoms): 11 s on 16 vCPUs (Intel Xeon).", "melt, quench and vibrations of the glass with PET-MAD, 6 runs (102 atoms): 2,587 to 2,703 s each on 4 vCPUs (AMD EPYC).", "r²SCAN relaxation of the glass in the DFT code, 6 runs (102 atoms): 166 to 780 s each on 16 vCPUs (AMD EPYC, Intel Xeon).", "levels of the glass in the DFT code, once with HSE06 and twice with dielectric-dependent PBE0, 6 runs (102 atoms): 200 to 334 s each on 16 vCPUs (AMD EPYC, Intel Xeon).", "melt and quench of the insulator on the channel with PET-MAD, 10 runs (293 atoms): 1,430 to 2,795 s each on 16 vCPUs (AMD EPYC, Intel Xeon).", "r²SCAN relaxation of the stack in the DFT code, 10 runs (383 atoms): 269 to 546 s each on 16 vCPUs (AMD EPYC, Intel Xeon)."]}